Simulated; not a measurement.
{"formula": "CdCO3", "space_group": "R-3c", "property": "a first look at the mean thermal expansion and, from orthorhombic up, each axis's", "method": {"name": "quasi-harmonic phonons in a learned potential, starting from the crystal as relaxed in r²SCAN", "program": "the learned potential PET-OMat", "settings": {"potential": "PET-OMat"}, "run_in": "PET-OMat", "by_quantity": ["bulk modulus: PET-OMat, Reuss's bound at 300 K, on a structure that the potential relaxed and DFT didn't", "Grüneisen parameter: PET-OMat, quasi-harmonic to first order, on a structure that the potential relaxed and DFT didn't, at 300 K", "heat capacity: PET-OMat, quasi-harmonic to first order, at constant pressure, on a structure that the potential relaxed and DFT didn't, at 300 K", "linear thermal expansion: PET-OMat, quasi-harmonic to first order, on a structure that the potential relaxed and DFT didn't, at 300 K; a mean over directions", "mean linear thermal expansion: PET-OMat, quasi-harmonic to first order, on a structure that the potential relaxed and DFT didn't; a mean over directions"], "in_general": "The potential, not DFT, relaxes the crystal, whose phonons are calculated with it pulled and pushed. Grüneisen's relation gives the expansion, at the volume of 0 K. A potential's phonons can change erratically with strain. Which axis expands most is often wrong. The potential gives the forces and stresses. Our own scripts relax the crystal and take its compliance and force constants by finite differences, phonopy interpolates those, and the scripts sum over the modes.", "caveats": ["The phonons are on a dense mesh, with the crystal pulled and pushed a little. The axes are those of its cell in R-3c, with a = 5.01 and c = 16.66 Å. The values along them are very unsure: the length of our pulls alone can part two equivalent directions by 10 × 10⁻⁶/K, as it did when hcp Zr was treated as orthorhombic. It leaves out electrons, spins, defects, melting and other changes of phase, and any anharmonicity beyond the modes' shift with strain.", "This first-order formula was chosen here over the full quasi-harmonic one because it matched measured expansions better, and this crystal may have been among those compared."]}, "structure": {"cell": {"a": 4.944, "c": 16.293}, "sites": [["Cd", "6b", 0, 0, 0], ["C", "6a", 0, 0, 0.25], ["O", "18e", 0.2601, 0, 0.25]], "relaxed_in": "r²SCAN", "starting_structure": "a measured one from the Crystallography Open Database"}, "values": {"mean_linear_thermal_expansion_at_300_K_by_a_learned_potential_in_10⁻⁶/K": 5.3, "mean_linear_thermal_expansion_from_300_to_1000_K_by_a_learned_potential_in_10⁻⁶/K": 6.4, "mean_Grüneisen_parameter_at_300_K_by_a_learned_potential": 0.57, "thermal_pressure_coefficient_at_300_K_by_a_learned_potential_in_MPa/K": 1.29, "Reuss_bulk_modulus_at_300_K_by_a_learned_potential_in_GPa": "77.6 (and 85.3 at 0 K without vibrations)", "heat_capacity_at_constant_pressure_at_300_K_by_a_learned_potential_in_J/(K·mol_of_atoms)": 16.5, "thermal_expansion_along_a_at_300_K_by_a_learned_potential_in_10⁻⁶/K": 12.3, "thermal_expansion_along_b_at_300_K_by_a_learned_potential_in_10⁻⁶/K": 12.3, "thermal_expansion_along_c_at_300_K_by_a_learned_potential_in_10⁻⁶/K": -8.5}, "notes_on_the_results": {"notes": ["Thermal expansion, quasi-harmonic to first order, in the learned potential PET-OMat, which learned PBE. The potential itself relaxed the crystal, to 12.07 Å³ per atom, and every value here is for that structure, which DFT didn't relax. The phonons are on a dense mesh, with the crystal pulled and pushed a little. The axes are those of its cell in R-3c, with a = 5.01 and c = 16.66 Å. The values along them are very unsure: the length of our pulls alone can part two equivalent directions by 10 × 10⁻⁶/K, as it did when hcp Zr was treated as orthorhombic. It leaves out electrons, spins, defects, melting and other changes of phase, and any anharmonicity beyond the modes' shift with strain.", "At 300 K the mean linear coefficient is 5.3 × 10⁻⁶/K: 12.3 across c and −8.5 along c. The mean coefficient is 2.2 at 100 K, 4.5 at 200 K, 5.8 at 400 K, 6.2 at 500 K, 6.6 at 700 K, 6.9 at 1000 K and 7.0 at 1300 K, and averages 6.4 from 300 to 1000 K. The modes and the stiffness are kept as at 0 K, so a real crystal's coefficient usually rises further when hot.", "At 300 K the coefficient is the mean Grüneisen parameter, 0.57, times the heat capacity, 2.25 J/(K cm³), over three times the bulk modulus, 80.5 GPa by Reuss's bound, all at the volume that zero-point motion gives at 0 K. The first two multiply to the thermal pressure coefficient, by which the pressure rises at fixed volume: 1.29 MPa/K.", "The lowest third of the modes, at 117 cm⁻¹ on average and with 55% of their kinetic energy on Cd, have a Grüneisen parameter of 0.14, and add 0.6 × 10⁻⁶/K to the mean coefficient. For the middle third (337 cm⁻¹, 86% on O) those are 1.21 and 4.5, and for the highest (1065 cm⁻¹, 54% on O) 0.19 and 0.2.", "Modes with a negative Grüneisen parameter, which stiffen as the crystal swells, take 1.5 × 10⁻⁶/K from the mean coefficient, which is 21% of what the rest adds. They lie at 121 cm⁻¹ on average, with 50% of their kinetic energy on O.", "If the cell were held, the thermal pressure would grow by 2.37 across c and 0.78 along c, in MPa/K. The compliances that turn that into strain, at the volume of 0 K, are S₁₁ + S₁₂ = 6.74, S₁₃ = −4.73 and S₃₃ = 17.9 per TPa.", "Zero-point motion changes the static crystal's volume by +0.65%, and warming to 300 K by a further +0.28%. That takes the bulk modulus from the static crystal's 85.3 GPa to 77.6. The heat capacity at 300 K is 16.4 J/(K·mol of atoms) at constant volume, and 16.5 at constant pressure."]}, "run_times": {"this_calculation": ["The learned potential PET-OMat, relaxation (10 atoms): 6 s on 4 vCPUs (AMD EPYC).", "The learned potential PET-OMat, relaxation, and quasi-harmonic phonons in supercells (10-atom unit cell): 32 s on 4 vCPUs (AMD EPYC).", "Together these used 2.5 vCPU-minutes."]}}